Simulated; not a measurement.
{"formula": "Ca6Bi2AsP", "space_group": "P2_1/c", "property": "point defect", "of": {"defect": "Li on Ca's site", "site": ["Ca", "4e", 0.1447, 0.0444, 0.2525]}, "method": {"name": "r²SCAN+rVV10 supercell at one k-point, searched from several starting structures in PBEsol, corrected for its size, and set against HSE06's band edges", "program": "VASP 6.6.1, with our DFT code for the band edges and the permittivity, and pydefect 0.10.1 for the correction", "known_error": "Twenty-four acceptors' levels were 0.26 eV from measured ones on average, and mostly too deep, and localised holes were up to 0.8 eV too deep; formation energies were 0.5 eV off for Schottky and Frenkel pairs, nearly all in halides, and a like calculation of neutral oxygen vacancies was 0.8 eV off."}, "notes": ["Only the nearest neighbours are listed, so longer bonds may be left out.", "The remaining notes are on the crystal's structure and ground state.", "Without spin–orbit coupling, the gap in r²SCAN+rVV10 of a compound of Pb, Bi or Po can be far wider than the real one, as it is in PbTe and Bi₂Te₃.", "With spin–orbit coupling a gap in r²SCAN+rVV10 is usually too narrow, so it needn't be nearer the real one than the gap without."], "caution": "Some of these results are doubtful; see the notes after them.", "values": {"host_band_gap_eV": 1.37, "stable_charges": [0, -1], "further_charges_may_be_stable": true, "transition_levels": [{"charges": "0/-1", "above_valence_band_eV": 0.23, "below_conduction_band_eV": 1.14}], "formation_energy_with_fermi_level_at_valence_band_top_eV": {"0": 1.32, "-1": 1.55}, "formation_energy_with_fermi_level_in_mid_gap_eV": 0.87, "growth_for_these_energies": {"favours_the_defect": "most", "chemical_potentials_from_elements_at_0_K_eV": {"Li": -0.96, "Ca": -1.42}, "in_equilibrium_with": ["the phases into which the crystal would decompose, in its place", "solid Ca₃BiAs from Alexandria", "solid Ca₄As₃ from the Materials Project", "solid Ca₅Bi₄ from our own calculations", "solid LiCaAs from the Materials Project"]}, "unpaired_electrons": {"0": 1, "-1": 0}}, "structure": {"cell": {"a": 7.514, "b": 7.875, "c": 13.065, "beta": 125.12}, "sites": [["Ca", "4e", 0.1447, 0.0444, 0.2525], ["Ca", "4e", 0.2504, 0.6944, 0.054], ["Ca", "4e", 0.3635, 0.1993, 0.0547], ["Bi", "4e", 0.2678, 0.0653, 0.7499], ["As", "2a", 0, 0, 0], ["P", "2d", 0.5, 0, 0.5]], "relaxed_in": "r²SCAN+rVV10", "starting_structure": "a calculated one from the Alexandria database"}, "ground_state": {"method": "r²SCAN+rVV10", "program": "our DFT code", "energy_above_hull_meV_per_atom": 6, "magnetic_order": "none"}, "notes_on_the_results": {"notes": ["Charges from +1 to −1 were calculated, in a supercell of 60 atoms whose images lie 10.9 Å apart. There, at one mean-value k-point, away from Γ, VASP relaxed ten defect structures with PBEsol, and then, with r²SCAN+rVV10, the best at each charge that the defect held. A relaxation stops, often at its first step in the second functional, once it is predicted to gain under 4 meV more in the first or 8 meV in the second, and that gain is counted. One that runs out of steps may have up to 50 meV left. The size correction (after Kumagai and Oba) uses a static permittivity of 17 to 25 by axis. Of three sites it is on the one that is lowest at a charge of −1, by 0.10 and 0.11 eV in PBEsol. Its other charges were started only there, and on another site its levels may differ.", "Aligned by the mean electrostatic potential, HSE06's valence-band top lies 0.14 eV below r²SCAN+rVV10's, and its conduction-band bottom 0.06 eV below r²SCAN+rVV10's, whose gap is 1.28 eV with the supercell's settings. These values leave out spin–orbit coupling, which narrows the ground state's gap by 0.28 eV. Unless it is said below, a deep level stays put while those edges move, so its depth changes by that edge's shift.", "At the level (0/−1) the hole is localised on and around one Bi (one with 7 Ca and 1 Li neighbours). Its energy is taken from the orbital that it empties, in the distorted cell with that orbital filled, since r²SCAN would spread it out, and moves with the valence-band top from r²SCAN to HSE06. In our tests holes that spread this far over their neighbours came out 0.2 to 0.3 eV too deep in a cell of the usual size. So this acceptor may really be shallow. It isn't known whether the defect can turn positive, since no starting structure put a second hole into the first one's distortion.", "At a charge of −1, it has 1 P at 2.64 Å, 1 As at 2.69 Å and 2 Bi at 3.20 Å, where Ca had 1 P at 2.79 Å, 1 As at 2.84 Å and 2 Bi at 3.21 Å. At a charge of 0 the defect has the localised hole. 35% of its orbital is on one Bi, with 22% on one As and 7% on another Bi, up to 8.4 Å away. The first Bi's 7 bonds to Ca, of 3.19 to 3.62 Å, change by between −0.05 and +0.13 Å, and its bond to Li, of 3.21 Å, hardly changes.", "These energies put the crystal 6 meV per atom above its competing phases of other formulas, which is within the functional's error, so it is taken as level with them, which narrows the chemical potentials' range or fixes them.", "The following capture's numbers are only for information, and aren't settled, since the carrier is loosely trapped, and in GaN such a one's emission came out 0.8 eV too low. At a charge of 0 the defect can capture an electron from the conduction-band bottom, which frees 1.14 eV. The atoms then move, by 5.1 amu^½ Å in mass-weighted distance, and give 0.29 eV to phonons, so the emission peaks at 0.85 eV. Of that relaxation, 0.10 eV is the correction for the cell's size, mostly for the ions' polarisation beyond it. The motion and its forces are only those within the cell. By the forces that set off that motion, the phonons' mean energy is 21 meV, and so the Huang–Rhys factor is 14. That makes the band 0.18 eV wide at half its height in the cold, and 0.30 eV at 300 K. The two states' parabolas cross 0.61 eV up, which is the classical barrier to capture without light. Any error in HSE06's gap passes into these energies."]}, "run_times": {"this_property": ["Our DFT code, r²SCAN single point (20 atoms, 18 k-points): 19 s on 4 vCPUs (AMD EPYC).", "Our DFT code, r²SCAN single point (20 atoms, 72 k-points): 20 s on 16 vCPUs (AMD EPYC).", "Our DFT code, r²SCAN single point with band energies (20 atoms, 18 k-points, bands at 53 k-points): 23 s on 16 vCPUs (AMD EPYC).", "Our DFT code, r²SCAN single point with band energies (20 atoms, 18 k-points, bands at 5 k-points): 26 s on 4 vCPUs (AMD EPYC).", "Our DFT code, HSE06 single point (20 atoms, 24 k-points): 3.4 min on 32 vCPUs (Intel Xeon).", "Our DFT code, r²SCAN single point with band energies (20 atoms, 36 k-points, bands at 4 k-points): 7 s on 16 vCPUs (AMD EPYC).", "Our DFT code, r²SCAN DFPT Γ-point phonons, permittivity and Born charges with their ground state (20 atoms, 36 k-points, further k-points of its own for the field's response): 4.8 min on 16 vCPUs (Intel Xeon).", "pydefect, finite-size charge corrections, 18 runs: 2 to 3 s each on 4 vCPUs, summing to 37 s.", "Its runs, timed or not, include those on the perfect crystal, and any on an element, but not those behind its hull of competing phases."]}}